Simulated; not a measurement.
{"formula": "Sr5Ir", "space_group": "Pmma", "property": "Bader charges", "method": {"name": "r²SCAN, with Bader's analysis of the density", "program": "our DFT code", "known_error": "In our tests on over 100 crystals, our DFT code's and VASP's mean charges of an element differed by 0.01 e in the median, and by about 0.3 e at most, in perchlorates, where our DFT code's match a calculation with all the electrons."}, "notes": ["Sites are numbered by element in the order of the structure's list, and are given only where an element's atoms differ by 0.05 e or more.", "A Bader charge is not an oxidation state: in a salt it's usually smaller, and in an alloy it also counts how the atoms share the space.", "Our own script averages the atoms' charges, and gives any maximum of the density on a bond between two like atoms of a non-metal or metalloid to those atoms.", "Electrons between the atoms, as in an electride, count as an atom's unless the density has a maximum there.", "The values leave out spin–orbit coupling."], "caution": "The crystal's structure or ground state is in some doubt; see the notes after the results.", "structure": {"cell": {"a": 11.581, "b": 4.469, "c": 9.988}, "sites": [["Sr", "2a", 0, 0, 0], ["Sr", "2e", 0.25, 0, 0.3883], ["Sr", "2f", 0.25, 0.5, 0.0322], ["Sr", "4j", 0.0912, 0.5, 0.6958], ["Ir", "2e", 0.25, 0, 0.8283]], "relaxed_in": "r²SCAN", "starting_structure": "a calculated one from the Alexandria database"}, "values": {"mean_charges_e": {"Sr": 0.57, "Ir": -2.85}, "charges_of_unlike_sites_e": {"Sr1": 0.17, "Sr2": 0.37, "Sr3": 0.73, "Sr4": 0.79}, "mean_basin_volumes_Å3": {"Sr": 40.6, "Ir": 55.6}}, "ground_state": {"method": "r²SCAN", "program": "our DFT code", "energy_above_hull_meV_per_atom": 83, "magnetic_order": "none"}, "notes_on_the_results": {"notes": ["The remaining notes are on the crystal's structure and ground state.", "Another structure of this formula, one built by analogy with a form of Ca₅Ir, in space group Pnma, lies 41 meV per atom below the crystal."]}, "run_times": {"this_property": ["Our DFT code, r²SCAN single point with Bader charges (12 atoms, 192 k-points): 11 s on 16 vCPUs (AMD EPYC)."]}}